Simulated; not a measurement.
{"formula": "Ba6SbP3", "space_group": "P2_1/m", "property": "lattice thermal conductivity", "of": {"temperature_K": 300}, "method": {"name": "the phonons' Boltzmann equation with three-phonon, four-phonon and isotope scattering, and wave-like tunnelling between branches, on forces from r²SCAN+rVV10", "program": "The DFT code, phono3py 4.13 and FourPhonon 1.3, with our own scripts for the force constants", "known_error": "In our test of r²SCAN near 300 K on 44 crystals that are bonded in three dimensions, it lay typically 13% above single crystals' measured values and 50% above polycrystals', and one in ten was off by a factor of 2."}, "notes": ["The crystal is taken as perfectly ordered, and any mixing of its elements on one kind of site, as in a solid solution, would usually lower the conductivity, and greatly if their masses differ widely.", "The conductivity is a mean over directions, for the perfect lattice as it is at 0 K, whether or not that survives to this temperature.", "The force constants were fitted to the forces in 70 randomly displaced supercells, with Born charges found by perturbation theory with r²SCAN.", "The strongest bonds set the cubic forces' share, which says little of a loosely held atom.", "The carriers' medians are weighted by the heat that each mode carries, and that of the free path needn't be the product of the other two. These medians follow whichever modes still carry the heat, so more scattering can raise them.", "Branches are counted from the lowest at each wavevector.", "The phonons' mesh has 325 wavevectors, and a listed mode's share of the heat is that of all its equivalent wavevectors together. The modes nearest Γ also stand for the longer waves that the mesh misses, so their shares, and those of the lowest frequencies, depend on the mesh.", "Tunnelling between branches is in the conductivity, and is left out of the shares of the heat and of the medians.", "An element's sites are numbered in the order in which the structure lists them.", "Wavevectors q are in the reciprocal axes of the conventional cell.", "The values leave out spin–orbit coupling.", "The remaining notes are on the crystal's structure and ground state.", "Without spin–orbit coupling, a narrow gap in r²SCAN+rVV10 of a compound of Sb, Te, Hg or Tl can be too wide as well as too narrow."], "values": {"conductivity_W_per_m_K": 1.1, "conductivity_by_axis_W_per_m_K": {"a": 0.77, "b": 1.5, "c": 1.0}, "isotopically_pure_conductivity_W_per_m_K": 1.1, "conductivity_in_100_nm_grains_W_per_m_K": 0.86, "conductivity_by_axis_within_one_100_nm_grain_W_per_m_K": {"a": 0.59, "b": 1.2, "c": 0.76}, "frequency_below_which_heat_is_carried_in_100_nm_grains_cm-1": {"50%": 38, "90%": 82}, "percent_of_heat_by_the_lowest_three_branches_in_100_nm_grains": 44, "lattice_thermal_diffusivity_mm2_per_s": 1.1, "isochoric_heat_capacity_MJ_per_m3_K": 1.01, "heat_carriers": {"median_free_path_nm": 16, "median_speed_km_per_s": 1.4, "median_lifetime_ps": 10, "percent_of_heat_capacity_that_carries_half_the_heat": 1.4}, "frequency_below_which_heat_is_carried_cm-1": {"50%": 28, "90%": 76}, "percent_of_heat_by_frequency_cm-1": {"0 to 10": 8, "10 to 20": 27, "20 to 30": 17, "30 to 40": 10, "40 to 50": 9, "50 to 60": 9, "60 to 70": 6, "70 to 80": 4, "80 to 90": 3, "90 to 100": 1, "over 100": 4}, "percent_of_heat_by_branch": {"1": 17, "2": 19, "3": 19, "4": 5, "5": 4, "6": 3, "7 to 60": 33}, "modes_that_carry_the_most_heat": [{"branch": 3, "at": "q = (0, 0, 1/5)", "equivalent_wavevectors": 2, "frequency_cm-1": 18, "speed_km_per_s": 3.4, "lifetime_ps": 46, "percent_of_heat": 3.3}, {"branch": 3, "at": "q = (0, 1/13, 0)", "equivalent_wavevectors": 2, "frequency_cm-1": 18, "speed_km_per_s": 3.3, "lifetime_ps": 32, "percent_of_heat": 2.4}, {"branch": 1, "at": "q = (0, 0, 1/5)", "equivalent_wavevectors": 2, "frequency_cm-1": 8, "speed_km_per_s": 1.6, "lifetime_ps": 140, "percent_of_heat": 2.4}, {"branch": 3, "at": "q = (0, 1/13, 1/5)", "equivalent_wavevectors": 4, "frequency_cm-1": 25, "speed_km_per_s": 3.2, "lifetime_ps": 18, "percent_of_heat": 2.0}, {"branch": 2, "at": "q = (0, 1/13, 1/5)", "equivalent_wavevectors": 4, "frequency_cm-1": 13, "speed_km_per_s": 1.8, "lifetime_ps": 53, "percent_of_heat": 1.9}, {"branch": 3, "at": "q = (1/5, 1/13, −1/5)", "equivalent_wavevectors": 4, "frequency_cm-1": 27, "speed_km_per_s": 3.1, "lifetime_ps": 18, "percent_of_heat": 1.9}, {"branch": 3, "at": "q = (1/5, 0, 0)", "equivalent_wavevectors": 2, "frequency_cm-1": 17, "speed_km_per_s": 2.9, "lifetime_ps": 30, "percent_of_heat": 1.7}, {"branch": 3, "at": "q = (1/5, 0, −1/5)", "equivalent_wavevectors": 2, "frequency_cm-1": 20, "speed_km_per_s": 3.0, "lifetime_ps": 27, "percent_of_heat": 1.6}], "heat_capacity_weighted_anharmonic_linewidth_percent_of_frequency": 2.8, "cubic_forces_at_classical_thermal_displacements_percent_of_harmonic": 20, "four_phonon_percent_of_heat_carrying_phonons_scattering": 6, "tunnelling_percent_of_conductivity": 17}, "structure": {"cell": {"a": 12.9, "b": 4.836, "c": 13.345, "beta": 107.23}, "sites": [["Ba", "2e", 0.0307, 0.25, 0.398], ["Ba", "2e", 0.103, 0.25, 0.9432], ["Ba", "2e", 0.3789, 0.25, 0.5447], ["Ba", "2e", 0.58, 0.25, 0.9104], ["Ba", "2e", 0.6998, 0.25, 0.242], ["Ba", "2e", 0.7778, 0.25, 0.7271], ["Sb", "2e", 0.4408, 0.25, 0.3008], ["P", "2e", 0.0466, 0.25, 0.1693], ["P", "2e", 0.3376, 0.25, 0.912], ["P", "2e", 0.816, 0.25, 0.4945]], "relaxed_in": "r²SCAN+rVV10", "starting_structure": "a calculated one from the Alexandria database"}, "ground_state": {"method": "r²SCAN+rVV10", "program": "dft", "energy_above_hull_meV_per_atom": 17, "magnetic_order": "none"}, "notes_on_the_results": {"notes": ["The conductivity would be 6% higher without four-phonon scattering, and 2% lower in the relaxation-time approximation.", "Our own correction for the longest sound waves, which phono3py's mesh samples poorly, gives 11% of the conductivity.", "The grains' walls are taken to scatter every phonon. The conductivity in grains includes 0.18 W/(m K) of tunnelling, which was calculated again with the walls' scattering added to the modes' widths. The values by axis within one grain include tunnelling.", "Tunnelling isn't calculated again for the mean values without four-phonon scattering and with one isotope of each element, but is held at 0.18 W/(m K).", "By the fitted force constants, the lowest optical mode at Γ is 30 cm⁻¹, moving the atoms mostly along b, with 89% of its kinetic energy on Ba (31% on Ba1 and 29% on Ba4) and 11% on P; and the lowest mode of the waves that double the cell, at q = (1/2, 0, 0), is 16 cm⁻¹, moving the atoms mostly along c, with 73% of its kinetic energy on Ba (22% on Ba3 and 20% on Ba5) and 21% on Sb. Under 40 cm⁻¹ the fit can be off by tens of cm⁻¹, and can hide a weak instability. A mode can be low because its atoms are heavy, so these shares needn't show which atom is held most loosely.", "A separate calculation of its harmonic spectrum, by frozen waves, found no imaginary mode at its own wavevectors."]}, "run_times": {"this_property": ["Drawing of randomly displaced supercells: 2 s on 4 vCPUs (AMD EPYC).", "r²SCAN+rVV10 single point, 74 runs: from 10 s (100 atoms, 1 k-point) to 3.0 min (100 atoms, 2×2×2 k-mesh) on 16 vCPUs, summing to 42 min.", "r²SCAN DFPT permittivity and Born charges with their ground state (20 atoms, 48 k-points, 180-point k-mesh for the density and further k-points of its own for the field's response): 6.1 min on 16 vCPUs (AMD EPYC).", "phono3py and FourPhonon, phonon Boltzmann transport with three-phonon scattering and randomly sampled four-phonon processes, after a fit of force constants to given forces (20 atoms, 325 three-phonon q-points): 5.7 min on 16 vCPUs (Intel Xeon).", "Together these used 14 vCPU-hours."]}}